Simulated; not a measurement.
{"formula": "Y7InS5", "space_group": "Cmcm", "property": "orbital make-up of the electronic states", "method": {"name": "r²SCAN, with Löwdin's projections of the states", "program": "our DFT code", "known_error": "In our tests on 61 crystals, our DFT code and VASP agreed within 0.05 eV on a centre and 1 point on a share nine times in ten, but another choice of orbitals often changes a share by 10 to 60% of itself, and typically moves a centre by 0.1 eV, or by 0.3 for an early metal's d and 0.7 for a metal's p."}, "notes": ["Our DFT code projects the states on free atoms' orbitals, made orthogonal by Löwdin's method, and our own script averages over energy, so counts and shares are approximate.", "A shell's centre is the mean energy of the middle 80% of its filled states, over all its element's atoms, and its marks are the means around their 10% and 90% points. Its count includes its share of the bonds, so a formally empty shell has one too.", "Energies are from the Fermi level, and states are counted down to −17 eV. A shell may have gaps between its marks, so its centre is a mean and needn't be a level. Weight in a distant band can pull a mark far out, and the centre too.", "Densities of states are of both spins, and are converged to about 5%, except beside narrow peaks and in dips. Those at the Fermi level are averaged over about 0.1 eV, so beside a steep edge they take in its tail.", "The rest of the states lies in shells that aren't named, such as most elements' outer s, or in no orbital, as between the atoms. Most metals' empty p shells aren't projected on, so their neighbours' counts and shares take in part of that weight.", "The d shell of Y is wide enough to take in part of the neighbours' states, so its weight in the filled states and at the Fermi level can be too high.", "These states are calculated without spin–orbit coupling, which would split In 5p."], "values": {"filled_shells": {"Y 4d": {"electrons_per_atom": 2.1, "centre_eV": null, "lower_mark_eV": null, "upper_mark_eV": -0.3}, "In 5s": {"electrons_per_atom": 1.2, "centre_eV": -5.66, "lower_mark_eV": -6.7, "upper_mark_eV": -4.6}, "In 5p": {"electrons_per_atom": 2.6, "centre_eV": -1.66, "lower_mark_eV": -3.2, "upper_mark_eV": -0.8}, "S 3p": {"electrons_per_atom": 4.6, "centre_eV": -5.44, "lower_mark_eV": -6.5, "upper_mark_eV": -4.6}}, "states_at_the_fermi_level_per_eV_per_atom": 0.51, "mean_states_per_eV_per_atom_in_ranges_from_the_fermi_level": {"−1.5 to 0 eV": 0.41, "−0.3 to 0 eV": 0.53, "0 to 0.3 eV": 0.61, "0 to 1.5 eV": 0.56}, "shares_at_the_fermi_level_percent": {"Y 4d": 83, "S 3p": 5, "In 5p": 3, "the rest": 8}, "states_at_the_fermi_level_per_eV_per_atom_of_its_element": {"Y 4d": 0.79, "In 5s": 0.017, "In 5p": 0.22, "S 3p": 0.066}}, "structure": {"cell": {"a": 3.933, "b": 13.066, "c": 23.476}, "sites": [["Y", "4c", 0, 0.4843, 0.25], ["Y", "8f", 0, 0.0941, 0.6104], ["Y", "8f", 0, 0.1758, 0.172], ["Y", "8f", 0, 0.363, 0.5354], ["In", "4c", 0, 0.8019, 0.25], ["S", "4a", 0, 0, 0], ["S", "8f", 0, 0.2731, 0.0699], ["S", "8f", 0, 0.4567, 0.6387]], "relaxed_in": "r²SCAN", "starting_structure": "a calculated one from the Alexandria database"}, "ground_state": {"method": "r²SCAN", "program": "our DFT code", "energy_above_hull_meV_per_atom": 3, "magnetic_order": "none"}, "notes_on_the_results": {"notes": ["Part of Y 4d lies far down, among the s bands, which pull its lower mark down to −9.8 eV, and can pull its centre too, which comes out at −3.15 eV, so neither is given as a value.", "Within 1.5 eV of the Fermi level the density of states, per eV and atom and averaged over about 0.1 eV, is highest (0.85) at the upper end of that range. Within 1.5 eV of the Fermi level it is lowest (0.27) at −1.10 eV."]}, "run_times": {"this_property": ["Our DFT code, r²SCAN single point with density of states (26 atoms, 300 k-points, 867-point k-mesh for the density of states): 1.9 min on 16 vCPUs (AMD EPYC)."]}}